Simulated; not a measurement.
{"formula": "C14H20Co3N22O10", "space_group": "P-1", "property": "orbital make-up of the electronic states", "method": {"name": "r²SCAN+rVV10, with Löwdin's projections of the states", "program": "our DFT code", "known_error": "In our tests on 61 crystals, our DFT code and VASP agreed within 0.05 eV on a centre and 1 point on a share nine times in ten, but another choice of orbitals often changes a share by 10 to 60% of itself, and typically moves a centre by 0.1 eV, or by 0.3 for an early metal's d and 0.7 for a metal's p."}, "notes": ["Our DFT code projects the states on free atoms' orbitals, made orthogonal by Löwdin's method, and our own script averages over energy, so counts and shares are approximate.", "A shell's centre is the mean energy of the middle 80% of its filled states, over all its element's atoms, and its marks are the means around their 10% and 90% points. Its count includes its share of the bonds, so a formally empty shell has one too.", "What a shell has below the lowest energy that is counted, as in the 2s bands of N, O and F, is left out, so its count can be short.", "Energies are from the valence-band top, and states are counted down to −12 eV. A shell may have gaps between its marks, so its centre is a mean and needn't be a level. Weight in a distant band can pull a mark far out, and the centre too.", "The shares of the highest filled and the lowest empty state are means over any states that are degenerate with them. Those within 0.3 eV can differ, since a flatter band nearby can outweigh that state.", "The rest of the states lies in shells that aren't named, such as most elements' outer s, or in no orbital, as between the atoms. Most metals' empty p shells aren't projected on, so their neighbours' counts and shares take in part of that weight.", "The remaining notes are on the crystal's structure and ground state.", "r²SCAN makes azides too stable beside N₂. So an azide can seem stable though the real one would release energy by giving off N₂.", "Without a U, the gap in r²SCAN+rVV10 of a compound with moments on an open d shell can be several times too narrow.", "r²SCAN+rVV10 can choose the wrong magnetic order, or give one to a crystal that really has none."], "caution": "The crystal's structure or ground state is in some doubt; see the notes after the results.", "values": {"filled_shells": {"Co 3d": {"electrons_per_atom": 7.2, "centre_eV": -1.89, "lower_mark_eV": -5.1, "upper_mark_eV": -0.2}, "C 2p": {"electrons_per_atom": 2.3, "centre_eV": -6.77, "lower_mark_eV": -9.7, "upper_mark_eV": -3.4}, "O 2p": {"electrons_per_atom": 4.7, "centre_eV": -4.61, "lower_mark_eV": -8.4, "upper_mark_eV": -2.0}, "N 2p": {"electrons_per_atom": 2.8, "centre_eV": -5.62, "lower_mark_eV": -9.1, "upper_mark_eV": -2.2}, "H 1s": {"electrons_per_atom": 0.6, "centre_eV": -6.8, "lower_mark_eV": -9.3, "upper_mark_eV": -3.6}}, "shares_within_0.3_eV_of_the_valence_band_top_percent": {"Co 3d": 80, "N 2p": 13, "O 2p": 4, "C 2p": 1, "the rest": 2}, "shares_within_0.3_eV_of_the_conduction_band_bottom_percent": {"Co 3d": 85, "N 2p": 10, "C 2p": 2, "O 2p": 2, "the rest": 1}, "shares_of_the_highest_filled_state_percent": {"Co 3d": 83, "O 2p": 8, "N 2p": 7, "C 2p": 1, "the rest": 1}, "shares_of_the_lowest_empty_state_percent": {"Co 3d": 88, "N 2p": 6, "O 2p": 2, "C 2p": 2, "the rest": 1}, "other_spins_edge_below_the_valence_band_top_eV": 0.19, "other_spins_edge_above_the_conduction_band_bottom_eV": 0.93, "top_and_bottom_have_opposite_spins": false}, "structure": {"cell": {"a": 8.593, "b": 8.887, "c": 11.675, "alpha": 103.5, "beta": 99.23, "gamma": 116.98}, "sites": [["Co", "1a", 0, 0, 0], ["Co", "2i", 0.1167, 0.8846, 0.2449], ["C", "2i", 0.0474, 0.8763, 0.7516], ["C", "2i", 0.0615, 0.7243, 0.6695], ["C", "2i", 0.1224, 0.8127, 0.4854], ["C", "2i", 0.2354, 0.4893, 0.9415], ["C", "2i", 0.4218, 0.8124, 0.221], ["C", "2i", 0.4306, 0.2697, 0.4288], ["C", "2i", 0.4938, 0.7166, 0.1373], ["O", "2i", -0.0025, 0.0332, 0.2985], ["O", "2i", 0.0829, 0.8919, 0.8635], ["O", "2i", 0.2513, 0.7429, 0.1984], ["O", "2i", 0.3562, 0.08, 0.3957], ["O", "2i", 0.4548, 0.0431, 0.6962], ["N", "2i", 0.0208, 0.7074, 0.5404], ["N", "2i", 0.0247, 0.7525, 0.3684], ["N", "2i", 0.119, 0.3145, 0.9056], ["N", "2i", 0.14, 0.3902, 0.6465], ["N", "2i", 0.1435, 0.4184, 0.5433], ["N", "2i", 0.1648, 0.2621, -0.0012], ["N", "2i", 0.2101, 0.0248, 0.1294], ["N", "2i", 0.303, 0.3957, 0.0886], ["N", "2i", 0.3503, 0.5394, 0.0532], ["N", "2i", 0.3637, 0.0926, 0.1227], ["N", "2i", 0.4897, 0.842, 0.8842], ["H", "2i", 0.0367, 0.4028, 0.324], ["H", "2i", 0.1996, 0.7487, 0.7032], ["H", "2i", 0.2437, 0.5779, 0.8904], ["H", "2i", 0.2585, 0.9279, 0.5306], ["H", "2i", 0.3258, 0.2981, 0.4499], ["H", "2i", 0.4027, 0.2971, 0.8063], ["H", "2i", 0.4464, 0.048, 0.3706], ["H", "2i", 0.4488, 0.6586, 0.4892], ["H", "2i", 0.4442, 0.2009, 0.9169], ["H", "2i", 0.47, 0.3167, 0.3537]], "relaxed_in": "r²SCAN+rVV10", "starting_structure": "a measured one from the Crystallography Open Database"}, "ground_state": {"method": "r²SCAN+rVV10", "program": "our DFT code", "energy_above_hull_meV_per_atom": 296, "magnetic_order": "ferromagnetic", "kind_of_order_is_decided_in_this_method": false}, "notes_on_the_results": {"notes": ["The remaining notes are on the crystal's structure and ground state.", "The magnetic order is undecided, since the lowest states are too close to rank with confidence."]}, "run_times": {"this_property": ["Our DFT code, r²SCAN+rVV10 single point with density of states (69 atoms, 48 k-points, 320-point k-mesh for the density of states, spin-polarised): 9.4 min on 16 vCPUs (AMD EPYC)."]}}